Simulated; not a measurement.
{"formula": "Hg2Se2Br", "space_group": "P-1", "property": "relaxed structure and formation energy", "method": {"name": "r²SCAN+rVV10", "program": "dft"}, "notes": ["A learned potential took the relaxation's first steps, and DFT finished it. No distortion of lower symmetry was looked for, except any that an order of spins or orbitals brings, so the crystal may be unstable against one.", "The values with spin–orbit coupling rest on a further run, with no atom moved. All the others leave it out.", "The hull is built from a list of measured and predicted phases of these elements, in the same method. Most of those were relaxed by a learned potential and then loosely by DFT, which in a few left the potential's cell as it was.", "A label such as Hg1 counts that element's sites, in the structure's order.", "Our list of phases has no other structure of this formula, so none was compared.", "Without spin–orbit coupling, a narrow gap in r²SCAN+rVV10 of a compound of Sb, Te, Hg or Tl can be too wide as well as too narrow."], "structure": {"cell": {"a": 6.336, "b": 6.8, "c": 7.662, "alpha": 94.01, "beta": 113.19, "gamma": 109.09}, "sites": [["Hg", "2i", 0.0803, 0.2826, 0.1099], ["Hg", "2i", 0.2967, 0.2545, 0.7278], ["Se", "2i", 0.104, 0.9096, 0.2498], ["Se", "2i", 0.387, 0.6053, 0.407], ["Br", "2i", 0.356, 0.718, 0.8608]], "relaxed_in": "r²SCAN+rVV10", "before_relaxation": {"source": "a calculated one from the Alexandria database", "space_group": "P-1", "cell": {"a": 6.498, "b": 7.024, "c": 7.928, "alpha": 93.63, "beta": 112.78, "gamma": 108.86}, "sites": [["Hg", "2i", 0.0764, 0.2627, 0.1258], ["Hg", "2i", 0.3081, 0.2774, 0.7438], ["Se", "2i", 0.0892, 0.8914, 0.2362], ["Se", "2i", 0.3867, 0.5961, 0.4001], ["Br", "2i", 0.3549, 0.719, 0.865]]}}, "values": {"formation_energy_eV_per_atom": -0.312, "energy_above_hull_meV_per_atom": 47, "cohesive_energy_eV_per_atom": 1.99, "band_gap_eV": 1.15, "gap_is_direct": false, "least_direct_gap_eV": 1.31, "density_g_per_cm3": 7.6, "volume_Å3_per_atom": 27.92, "magnetic_order": "none", "formation_energy_with_spin_orbit_eV_per_atom": -0.315, "band_gap_with_spin_orbit_eV": 1.15, "least_direct_gap_with_spin_orbit_eV": 1.31, "dimensions_of_bonding": 3, "is_polar": false, "nearest_neighbours_Å": {"Se–Se": 2.48, "Hg–Se": 2.5, "Hg–Br": 2.86}, "neighbours": {"Hg1": "3 Se (1 at 2.58, 1 at 2.61 and 1 at 2.85 Å) and 1 Br at 2.86 Å [HgSe₃Br, with angles of 94 to 152°]", "Hg2": "2 Se at 2.50 and 2.55 Å (162° apart) and 2 Br at 3.00 and 3.10 Å [HgSe₂Br₂, with angles of 88 to 162°]", "Se1": "3 Hg (1 at 2.50, 1 at 2.58 and 1 at 2.85 Å)", "Se2": "1 Se at 2.48 Å and 2 Hg at 2.55 and 2.61 Å", "Br": "3 Hg (1 at 2.86, 1 at 3.00 and 1 at 3.10 Å)"}, "shortest_distances_of_other_pairs_Å": {"Hg–Hg": 3.71}, "lowest_mixture_of_other_formulas": [{"formula": "Hg3Se2Br2", "space_group": "C2/m", "share_of_atoms": 0.7, "formation_energy_eV_per_atom": -0.441, "structure_is_from": "the Materials Project"}, {"formula": "HgSe", "space_group": "P3_221", "share_of_atoms": 0.2, "formation_energy_eV_per_atom": -0.254, "structure_is_from": "the Materials Project"}, {"formula": "Se", "share_of_atoms": 0.1}], "energy_above_that_mixture_meV_per_atom": 47}, "notes_on_the_results": {"notes": ["Through its 3 Se and 1 Br, Hg1 shares an edge with 1 Hg, and corners with 5 Hg (Hg–Se/Br–Hg 94 to 110°). Through its 2 Se and 2 Br, Hg2 shares an edge with 1 Hg, and corners with 5 Hg (Hg–Se/Br–Hg 94 to 110°).", "The formation energy is relative to solid Hg, trigonal Se and solid Br₂.", "The HgSe in the mixture lies 24 meV per atom below its usual form, which is in space group F-43m (COD 9000047).", "No moments survive from a start with parallel spins.", "The band gap is indirect, from the zone-boundary point k = (0.5, 0, 0) to a point near k = (0.09, −0.16, 0.1). The least direct gap lies at a point near k = (0.1, −0.15, 0.11). Here k is in the reciprocal axes of the conventional cell."], "on_the_method": {"known_error": "On compounds with a large volume per atom in our tests, it missed measured formation enthalpies by 0.06 eV per atom and volumes by 1.7% on average. Its competing phases and elements may have used any of our builds. Put on one zero, their energies agreed within 0.13 meV per atom in nine of ten, but about one magnetic run in fifty ended in another state."}}, "run_times": {"relaxation_and_ground_state": ["The learned potential PET-MAD, first guess at the structure, which DFT may not use (10 atoms): 12 s on 4 vCPUs (AMD EPYC).", "r²SCAN+rVV10 single point (10 atoms, 36 k-points, spin-polarised): 13 s on 16 vCPUs (Intel Xeon).", "r²SCAN+rVV10 single point (10 atoms, 3×3×3 k-mesh): 16 s on 4 vCPUs (Intel Xeon).", "r²SCAN+rVV10 relaxation, 2 runs (10 atoms): 14 s (150 k-points, 2 steps) and 20 s (36 k-points, 9 steps) on 16 vCPUs (Intel Xeon).", "r²SCAN+rVV10 single point with band energies, 2 runs (10 atoms, 36 k-points): 7 s (bands at 39 k-points) and 11 s (bands at 156 k-points) on 16 vCPUs (Intel Xeon).", "r²SCAN+rVV10+SOC single point with band energies (10 atoms, 3×3×3 k-mesh, bands at 17 k-points): 25 s on 16 vCPUs (Intel Xeon).", "Together these used 26 vCPU-minutes."]}}